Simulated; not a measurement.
{"material": "amorphous Al₄₉Si₃₂Hf₁₉ oxynitride with 20% N", "nominal_atomic_percent": {"Al": 18.88, "Hf": 7.32, "N": 12.29, "O": 49.18, "Si": 12.33}, "how_its_cells_were_made": "The learned potential PET-MAD-S 1.6 cooled 6 melts of about 97 atoms (starting temperature 3700 to 4300 K) at 81 to 95 K/ps, with its pressure corrected to DFT's, to 45% of their starting temperature, and then to 300 K in a few ps. VASP, in r²SCAN+rVV10 without spin, then relaxed each glass's atoms and volume at 0 K. Springs kept the hot anions from pairing. So fast a quench leaves more disorder than a real glass has, and the composition may really crystallise or unmix.", "cells": 6, "density": {"method": "The volume that VASP's r²SCAN+rVV10 gave after the learned potential's quench.", "known_error": "It was 4% from the measured density (root mean square) in 45 oxide glasses and dense films.", "g_per_cm3": 4.48}, "thermal_conductivity": {"method": "Calculated by the harmonic theory of Allen and Feldman, in r²SCAN+rVV10 without spin, by our plane-wave PAW DFT code. That relaxed each cell's atoms again at its volume, to 0.003 eV/Å, and found its force constants by perturbation theory, at 500 eV and Γ. They were interpolated to 4×4×4 wavevectors, with the long-ranged forces of the Born charges. A mode's diffusivity sums its couplings to the others by the heat flux, and we gave that sum's delta function a Gaussian's standard deviation of 1.5 to 1.6 meV, which is four spacings of the lower half of the modes. The modes have Bose–Einstein statistics, and the structure is frozen at every temperature. Anharmonicity, the long free paths of sound waves, any electrons' heat and a film's interfaces are left out.", "known_error": "It usually reads low, and it failed its check on films. For about 55 bulk oxide glasses at room temperature, it gave a median 0.8 of the measured value, and 0.65 to 1.1 for eight in ten. About a quarter of those were measured as diffusivities, which we multiplied by our own heat capacities. For 19 oxide and nitride films the median was 0.8 too, but that range was 0.5 to 1.6, and it predicted the changes between one laboratory's films no better than assuming none. In–Zn and In–Ga–Zn oxides read 0.45 to 0.75, and no oxide of Hf or Zr could be checked. Other temperatures are nearly unchecked, and the cold values can be much lower still, as Si₃N₄'s was at 100 K.", "numerical_tests": "In tests on three to fourteen oxide cells each, other k-points, a higher cutoff or HSE06 moved the value at 300 K by under 2%. Twice the atoms moved Al₂O₃'s by 2%, and SiO₂'s by −1 ± 8%. VASP's force constants, with our own sum, agreed within 3% in two cells.", "at_300_k_w_per_m_k": 0.973, "its_standard_error_over_the_cells": 0.02, "by_cell_at_300_k_w_per_m_k": {"1": 0.964, "2": 0.951, "3": 1.05, "4": 0.997, "5": 0.87, "6": 1.0}, "thermal_diffusivity_at_300_k_mm2_per_s": 0.424, "by_temperature_w_per_m_k": {"100 K": 0.397, "150 K": 0.605, "200 K": 0.765, "250 K": 0.884, "300 K": 0.973, "400 K": 1.09, "500 K": 1.16, "600 K": 1.2}}, "minimum_thermal_conductivity": {"method": "Cahill and Pohl's formula, for comparison, with the speeds of sound from Voigt's averages of VASP's r²SCAN+rVV10 elastic constants. For those a learned potential proposed how the ions follow a strain.", "known_error": "For about 75 oxides and nitrides, the value at 300 K was a median 1.0 times the measured one, and 0.7 to 1.6 for eight in ten. Such cells' Young's moduli average about a fifth under the measured ones, so the speeds are probably a tenth low.", "longitudinal_and_transverse_speeds_km_per_s": [6.52, 3.56], "at_300_k_w_per_m_k": 1.2, "at_high_temperature_w_per_m_k": 1.5}, "thermodynamics": {"method": "Our harmonic sums over the same r²SCAN+rVV10 modes of our DFT code, at constant volume.", "known_error": "They weren't checked against measurements. They leave out anharmonicity, expansion, the glass transition and the configurational entropy.", "heat_capacity_j_per_g_k": {"100 K": 0.169, "150 K": 0.277, "200 K": 0.372, "250 K": 0.45, "300 K": 0.512, "400 K": 0.601, "500 K": 0.657, "600 K": 0.693}, "vibrational_entropy_at_300_k_j_per_k_and_mole_of_atoms": 14.4, "zero_point_energy_mev_per_atom": 91.8}, "vibrations": {"method": "Our sums over the same harmonic r²SCAN+rVV10 modes and Allen–Feldman diffusivities of our DFT code, with the cells pooled. A participation ratio is 1 where all atoms share a mode's energy equally.", "known_error": "They weren't checked against measurements. In four cells of various glasses, VASP's wavenumbers agreed within about 5 cm⁻¹ (root mean square). So small a cell describes the lowest band poorly, and overstates a localised mode's participation ratio.", "columns": ["per cent of the modes", "their mean diffusivity in mm²/s", "per cent of the conductivity at 300 K", "their mean participation ratio at Γ", "per cent of the infrared intensity at Γ, by the Born charges of every cell"], "by_wavenumber_per_cm": {"0 to 100": [4.6, 0.717, 12.0, 0.13, 0.5], "100 to 200": [12.1, 0.495, 21.0, 0.33, 2.1], "200 to 300": [13.7, 0.49, 21.9, 0.45, 4.0], "300 to 400": [13.6, 0.446, 17.8, 0.45, 7.8], "400 to 500": [11.8, 0.375, 11.2, 0.43, 11.6], "500 to 600": [10.3, 0.303, 6.7, 0.36, 12.3], "600 to 700": [9.1, 0.266, 4.2, 0.3, 12.9], "700 to 800": [7.4, 0.23, 2.4, 0.22, 14.5], "800 to 900": [6.3, 0.216, 1.5, 0.17, 13.3], "900 to 1000": [5.3, 0.207, 0.9, 0.14, 8.7], "1000 to 1100": [3.6, 0.175, 0.4, 0.09, 8.0], "1100 to 1200": [1.8, 0.134, 0.1, 0.04, 3.9], "1200 to 1300": [0.2, 0.032, 0.0, 0.02, 0.3]}}, "dielectric_response": {"method": "Perturbation theory in r²SCAN+rVV10 by our DFT code, on a shifted 2×2×2 mesh, with the ions' part from the harmonic modes at Γ. One soft mode can dominate that part in a cell, so these are medians over every cell.", "known_error": "These weren't themselves checked against measurements. In 356 oxide cells both constants were a median 2% above those of a method in VASP, whose static constant erred by about 25% against measured oxides. That one was 1.6 to 1.8 times too high for five of nine films with much La or Zr, and only 0.4 to 0.6 of the four highest measured constants, those of Nb₂O₅, SrTa₂O₆, LaLuO₃ and a bismuth borate.", "electronic_dielectric_constant": 3.34, "static_dielectric_constant": 10.5, "mean_born_charges_e": {"Al": 2.84, "Hf": 4.39, "N": -2.35, "O": -1.99, "Si": 3.26}}, "run_times": ["r²SCAN+rVV10 relaxation, perturbation theory with a field and Allen–Feldman sums in our DFT code, 6 runs (96 to 101 atoms): 359 to 463 s each on 16 vCPUs (AMD EPYC)."]}